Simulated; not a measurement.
{"series": "elimination from an adsorbed fragment, as the site's atoms change (reaction: GeH₃* → GeH* + H₂(g); crystal: Si; face: (001)-2×1; cover of the other sites: H; site: the two atoms of one dimer)", "what_changes": "the site's atoms", "about": "These values are gathered from the members' own records, and the series may have further members that aren't given here. A pair of members is compared in the methods that have both. The methods disagree on it if two put it in opposite orders, each by more than any stated margin, and it's otherwise too close to tell if one is within that margin. Signs are counted likewise. A percentage is null where the mean size is within the margin. Agreement between methods doesn't show that they're right.", "quantities": [{"quantity": "the barrier from the lowest earlier minimum on the surface to the saddle, in eV", "methods_and_checks": ["Plane-wave PAW DFT on slabs in the DFT code, with no zero-point terms. A learned potential proposed the structures, r²SCAN+rVV10 converged them, and any other method is a single point on those. This sort of step hasn't been checked against measurements. Where 17 of our saddles' energies from the gas were set against experiments, mostly for small molecules on silicon and metals, r²SCAN+rVV10 was off by 0.38 eV on average (70% of their mean size), and too low in 16. On the same structures the error was 0.30 eV (55%) in rev-vdW-DF2, 0.28 eV (51%) in RPBE. RPBE has no dispersion term, so can put a state that dispersion binds, as it does a large adsorbed molecule, far too high. The methods' agreement is therefore also counted without it. A value “on a cluster” is a hybrid's on the slab, corrected to the named method on a cluster that is cut from it, and so isn't independent of that hybrid's."], "members": [{"member": "at the two atoms of one dimer (Ge–GeH₃ and Ge–H)", "note": "Its own record lists a doubt. In its lowest product a fragment is also bonded to a further atom of the surface, and other members may have missed such a form.", "r²SCAN+rVV10": 1.84, "CCSD(T) on a cluster": 2.0, "HSE06-D3(BJ)": 1.92, "rev-vdW-DF2": 1.7, "RPBE": 1.81, "ωB97M-V": 2.01}, {"member": "at the two atoms of one dimer (Si–GeH₃ and Si–H)", "note": "Its own record lists a doubt. In its lowest product a fragment is also bonded to a further atom of the surface, and other members may have missed such a form.", "r²SCAN+rVV10": 1.71, "CCSD(T) on a cluster": 1.89, "HSE06-D3(BJ)": 1.76, "rev-vdW-DF2": 1.54, "RPBE": 1.63, "ωB97M-V": 1.85}], "agreement": {"margin": 0.03, "all methods but CCSD(T) on a cluster and RPBE": {"on_each_member's_sign": {"agree": 2, "disagree": 0}, "on_each_pair's_order": {"agree": 1, "disagree": 0}}, "all methods": {"on_each_member's_sign": {"agree": 2, "disagree": 0}, "on_each_pair's_order": {"agree": 1, "disagree": 0}}, "HSE06-D3(BJ) against r²SCAN+rVV10": {"on_each_member's_sign": {"agree": 2, "disagree": 0}, "on_each_pair's_order": {"agree": 1, "disagree": 0}, "mean_difference": 0.065, "mean_absolute_difference_as_percent_of_the_mean_size": 3.7, "mean_absolute_difference_in_changes_between_members_as_percent_of_their_mean_size": 23.1}, "rev-vdW-DF2 against r²SCAN+rVV10": {"on_each_member's_sign": {"agree": 2, "disagree": 0}, "on_each_pair's_order": {"agree": 1, "disagree": 0}, "mean_difference": -0.155, "mean_absolute_difference_as_percent_of_the_mean_size": 8.7, "mean_absolute_difference_in_changes_between_members_as_percent_of_their_mean_size": 23.1}, "ωB97M-V against r²SCAN+rVV10": {"on_each_member's_sign": {"agree": 2, "disagree": 0}, "on_each_pair's_order": {"agree": 1, "disagree": 0}, "mean_difference": 0.155, "mean_absolute_difference_as_percent_of_the_mean_size": 8.7, "mean_absolute_difference_in_changes_between_members_as_percent_of_their_mean_size": 23.1}, "CCSD(T) on a cluster against r²SCAN+rVV10": {"on_each_member's_sign": {"agree": 2, "disagree": 0}, "on_each_pair's_order": {"agree": 1, "disagree": 0}, "mean_difference": 0.17, "mean_absolute_difference_as_percent_of_the_mean_size": 9.6, "mean_absolute_difference_in_changes_between_members_as_percent_of_their_mean_size": 15.4}, "RPBE against r²SCAN+rVV10": {"on_each_member's_sign": {"agree": 2, "disagree": 0}, "on_each_pair's_order": {"agree": 1, "disagree": 0}, "mean_difference": -0.055, "mean_absolute_difference_as_percent_of_the_mean_size": 3.1, "mean_absolute_difference_in_changes_between_members_as_percent_of_their_mean_size": 38.5}}}, {"quantity": "the largest rise on the whole way from the reactants to the products, any desorption included, in eV", "methods_and_checks": ["Plane-wave PAW DFT on slabs in the DFT code, with no zero-point terms. A learned potential proposed the structures, r²SCAN+rVV10 converged them, and any other method is a single point on those. This sort of step hasn't been checked against measurements. Where 17 of our saddles' energies from the gas were set against experiments, mostly for small molecules on silicon and metals, r²SCAN+rVV10 was off by 0.38 eV on average (70% of their mean size), and too low in 16. On the same structures the error was 0.30 eV (55%) in rev-vdW-DF2, 0.28 eV (51%) in RPBE. RPBE has no dispersion term, so can put a state that dispersion binds, as it does a large adsorbed molecule, far too high. The methods' agreement is therefore also counted without it. A value “on a cluster” is a hybrid's on the slab, corrected to the named method on a cluster that is cut from it, and so isn't independent of that hybrid's."], "members": [{"member": "at the two atoms of one dimer (Ge–GeH₃ and Ge–H)", "note": "Its own record lists a doubt. In its lowest product a fragment is also bonded to a further atom of the surface, and other members may have missed such a form.", "r²SCAN+rVV10": 1.84, "CCSD(T) on a cluster": 2.0, "HSE06-D3(BJ)": 1.92, "rev-vdW-DF2": 1.7, "RPBE": 1.81, "ωB97M-V": 2.01}, {"member": "at the two atoms of one dimer (Si–GeH₃ and Si–H)", "note": "Its own record lists a doubt. In its lowest product a fragment is also bonded to a further atom of the surface, and other members may have missed such a form.", "r²SCAN+rVV10": 1.71, "CCSD(T) on a cluster": 1.89, "HSE06-D3(BJ)": 1.76, "rev-vdW-DF2": 1.54, "RPBE": 1.63, "ωB97M-V": 1.85}], "agreement": {"margin": 0.03, "all methods but CCSD(T) on a cluster and RPBE": {"on_each_member's_sign": {"agree": 2, "disagree": 0}, "on_each_pair's_order": {"agree": 1, "disagree": 0}}, "all methods": {"on_each_member's_sign": {"agree": 2, "disagree": 0}, "on_each_pair's_order": {"agree": 1, "disagree": 0}}, "HSE06-D3(BJ) against r²SCAN+rVV10": {"on_each_member's_sign": {"agree": 2, "disagree": 0}, "on_each_pair's_order": {"agree": 1, "disagree": 0}, "mean_difference": 0.065, "mean_absolute_difference_as_percent_of_the_mean_size": 3.7, "mean_absolute_difference_in_changes_between_members_as_percent_of_their_mean_size": 23.1}, "rev-vdW-DF2 against r²SCAN+rVV10": {"on_each_member's_sign": {"agree": 2, "disagree": 0}, "on_each_pair's_order": {"agree": 1, "disagree": 0}, "mean_difference": -0.155, "mean_absolute_difference_as_percent_of_the_mean_size": 8.7, "mean_absolute_difference_in_changes_between_members_as_percent_of_their_mean_size": 23.1}, "ωB97M-V against r²SCAN+rVV10": {"on_each_member's_sign": {"agree": 2, "disagree": 0}, "on_each_pair's_order": {"agree": 1, "disagree": 0}, "mean_difference": 0.155, "mean_absolute_difference_as_percent_of_the_mean_size": 8.7, "mean_absolute_difference_in_changes_between_members_as_percent_of_their_mean_size": 23.1}, "CCSD(T) on a cluster against r²SCAN+rVV10": {"on_each_member's_sign": {"agree": 2, "disagree": 0}, "on_each_pair's_order": {"agree": 1, "disagree": 0}, "mean_difference": 0.17, "mean_absolute_difference_as_percent_of_the_mean_size": 9.6, "mean_absolute_difference_in_changes_between_members_as_percent_of_their_mean_size": 15.4}, "RPBE against r²SCAN+rVV10": {"on_each_member's_sign": {"agree": 2, "disagree": 0}, "on_each_pair's_order": {"agree": 1, "disagree": 0}, "mean_difference": -0.055, "mean_absolute_difference_as_percent_of_the_mean_size": 3.1, "mean_absolute_difference_in_changes_between_members_as_percent_of_their_mean_size": 38.5}}}, {"quantity": "the reaction energy, in eV", "methods_and_checks": ["Plane-wave PAW DFT on slabs in the DFT code, with no zero-point terms. A learned potential proposed the structures, r²SCAN+rVV10 converged them, and any other method is a single point on those. This sort of step hasn't been checked against measurements. Where 17 of our saddles' energies from the gas were set against experiments, mostly for small molecules on silicon and metals, r²SCAN+rVV10 was off by 0.38 eV on average (70% of their mean size), and too low in 16. On the same structures the error was 0.30 eV (55%) in rev-vdW-DF2, 0.28 eV (51%) in RPBE. RPBE has no dispersion term, so can put a state that dispersion binds, as it does a large adsorbed molecule, far too high. The methods' agreement is therefore also counted without it. A value “on a cluster” is a hybrid's on the slab, corrected to the named method on a cluster that is cut from it, and so isn't independent of that hybrid's."], "members": [{"member": "at the two atoms of one dimer (Ge–GeH₃ and Ge–H)", "note": "Its own record lists a doubt. In its lowest product a fragment is also bonded to a further atom of the surface, and other members may have missed such a form.", "r²SCAN+rVV10": 1.35, "HSE06-D3(BJ)": 1.35, "rev-vdW-DF2": 1.07, "RPBE": 1.13, "ωB97M-V": 1.4}, {"member": "at the two atoms of one dimer (Si–GeH₃ and Si–H)", "note": "Its own record lists a doubt. In its lowest product a fragment is also bonded to a further atom of the surface, and other members may have missed such a form.", "r²SCAN+rVV10": 1.41, "HSE06-D3(BJ)": 1.41, "rev-vdW-DF2": 1.16, "RPBE": 1.2, "ωB97M-V": 1.44}], "agreement": {"margin": 0.03, "all methods but RPBE": {"on_each_member's_sign": {"agree": 2, "disagree": 0}, "on_each_pair's_order": {"agree": 1, "disagree": 0}}, "all methods": {"on_each_member's_sign": {"agree": 2, "disagree": 0}, "on_each_pair's_order": {"agree": 1, "disagree": 0}}, "HSE06-D3(BJ) against r²SCAN+rVV10": {"on_each_member's_sign": {"agree": 2, "disagree": 0}, "on_each_pair's_order": {"agree": 1, "disagree": 0}, "mean_difference": 0.0, "mean_absolute_difference_as_percent_of_the_mean_size": 0.0, "mean_absolute_difference_in_changes_between_members_as_percent_of_their_mean_size": 0.0}, "rev-vdW-DF2 against r²SCAN+rVV10": {"on_each_member's_sign": {"agree": 2, "disagree": 0}, "on_each_pair's_order": {"agree": 1, "disagree": 0}, "mean_difference": -0.265, "mean_absolute_difference_as_percent_of_the_mean_size": 19.2, "mean_absolute_difference_in_changes_between_members_as_percent_of_their_mean_size": 50.0}, "ωB97M-V against r²SCAN+rVV10": {"on_each_member's_sign": {"agree": 2, "disagree": 0}, "on_each_pair's_order": {"agree": 1, "disagree": 0}, "mean_difference": 0.04, "mean_absolute_difference_as_percent_of_the_mean_size": 2.9, "mean_absolute_difference_in_changes_between_members_as_percent_of_their_mean_size": 33.3}, "RPBE against r²SCAN+rVV10": {"on_each_member's_sign": {"agree": 2, "disagree": 0}, "on_each_pair's_order": {"agree": 1, "disagree": 0}, "mean_difference": -0.215, "mean_absolute_difference_as_percent_of_the_mean_size": 15.6, "mean_absolute_difference_in_changes_between_members_as_percent_of_their_mean_size": 16.7}}}]}